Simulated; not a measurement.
{"formula": "Sr2TiPt4Sn3", "space_group": "P-4m2", "property": "plasma frequency and Fermi velocity", "method": {"name": "r²SCAN", "program": "The DFT code and BoltzTraP2 26.3.1", "known_error": "In our tests on 28 metals, its plasma frequencies missed the measured ones by 13% in the median and were mostly too high, most of all in the magnets Fe and FeSn, at 1.7 and 2.6 times the measured."}, "notes": ["BoltzTraP2 interpolated the bands from 795 irreducible k-points. The sums over the Fermi surface are at 300 K, without spin–orbit coupling. The plasma frequency is Drude's, unscreened. All electrons are taken to have one mean free path λ, which isn't calculated. Correlations that make electrons heavier are left out.", "These are the figures of the magnetic order that is given, and can change much with that order.", "The remaining notes are on the crystal's structure and ground state.", "r²SCAN can give a metal moments that are too large, or that the real one lacks, and can choose the wrong order."], "caution": "The crystal's structure or ground state is in some doubt; see the notes after the results.", "values": {"plasma_frequency_eV": 2.8, "rms_fermi_velocity_1e5_m_per_s": 3.85, "resistivity_times_mean_free_path_1e-16_ohm_m2": 27.7, "lowest_plasma_frequency_eV": 1.01, "highest_plasma_frequency_eV": 3.35, "resistivity_times_mean_free_path_along_best_axis_1e-16_ohm_m2": 19.7, "resistivity_times_mean_free_path_along_worst_axis_1e-16_ohm_m2": 142}, "structure": {"cell": {"a": 4.581, "c": 10.755}, "sites": [["Sr", "2g", 0, 0.5, 0.2556], ["Ti", "1a", 0, 0, 0], ["Pt", "1c", 0.5, 0.5, 0.5], ["Pt", "1d", 0, 0, 0.5], ["Pt", "2g", 0, 0.5, 0.8734], ["Sn", "1b", 0.5, 0.5, 0], ["Sn", "2g", 0, 0.5, 0.6282]], "relaxed_in": "r²SCAN", "starting_structure": "a calculated one from the Alexandria database"}, "ground_state": {"method": "r²SCAN", "program": "dft", "energy_above_hull_meV_per_atom": 81, "magnetic_order": "antiferromagnetic", "kind_of_order_is_decided_in_this_method": false}, "notes_on_the_results": {"notes": ["The plasma frequency is 3.35 eV in the ab plane and 1.01 along c, with a root mean square of 2.80. On their own k-mesh, these sums have 0.46 states per eV and atom at the Fermi level.", "The resistivity times λ is 19.7 × 10⁻¹⁶ Ω m² in the ab plane and 142 along c, with a harmonic mean of 27.7.", "The remaining notes are on the crystal's structure and ground state.", "The magnetic order is undecided, since the lowest states are too close to rank with confidence."]}, "run_times": {"this_property": ["r²SCAN single point with band energies, 11 runs (20 atoms, 256 k-points, spin-polarised): from 2.6 min (bands at 63 k-points) to 11 min (bands at 320 k-points) on 16 vCPUs (Intel Xeon), summing to 71 min.", "BoltzTraP2, band interpolation and Boltzmann transport, 5 runs (20 atoms, 28 bands): from 4 s (30 irreducible k-points) to 12 s (795 irreducible k-points) on 4 vCPUs (AMD EPYC), summing to 35 s.", "Together these used 19 vCPU-hours."]}}